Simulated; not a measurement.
{"fragment": "Ru(PF3)", "formula": "RuPF3", "covered_by": "O*, 10 in the cell, or 9.8 a nm²", "face": "Ru(0001)", "about": "Part of a network of reactions for the thermal atomic layer deposition of Ru on itself. The slab was cut from the crystal at rev-vdW-DF2's lattice (a = 2.711, c = 4.276 Å), and is 6.4 Å thick, with its lowest 50% of atoms held. In rev-vdW-DF2's tests of this slab with Cl, CO and an adatom, a finer k-mesh than the energies' moved an energy of adsorption by up to 0.01 eV (0.5%), a wider cell (where the site was the same) by 0.01 eV (0.6%), and more held layers by 0.07 eV (3.3%), where the percentages are of those energies' mean size.", "method": "Plane-wave PAW DFT in our DFT code. rev-vdW-DF2 made the structures and vibrations, from starts that learned potentials proposed, and r²SCAN+rVV10, optB88-vdW and RPBE are single points on those structures. optB88-vdW is close kin to rev-vdW-DF2, so their agreement shows little. RPBE has no dispersion, so it binds large fragments too weakly, to the slab and to each other. A star marks what is adsorbed. Energies are electronic, with no zero-point energy unless they say so. PET-MAD ran with D3 dispersion. The slab is Ru64, with its lowest 32 atoms held, in a cell of 1.02 nm² by 25 Å, with a dipole correction. Its k-mesh is 2×2 shifted for structures and 3×3 shifted for energies, which are extrapolated from a Gaussian smearing of 0.2 eV. Each energy had a search for lower electronic states. rev-vdW-DF2's also tested for a magnet, and the other methods have spin only where it found one. In a bond or a structure the slab's atoms are marked (s) and the layer's (l), and z is from the slab's highest atom under the layer alone. Atoms count as bonded within 1.22 times the sum of their covalent radii plus 0.1 Å, and hollows of different stacking aren't told apart. Wavenumbers are with the slab held still, so by the reduced mass the stretch of a bond to one of its atoms is too low, by up to about half where that atom is much the lighter. The layer is held still too, so the stretch of a heavy atom's bond to one of its light atoms can be several times too low. The layer's copies are spectators, and whatever the equation names is added to them. Every structure has that same count, which stay whole on the slab but are arranged anew, and its energy is taken against the layer alone, as its own search arranged it, which needn't be the lowest way. What is added can squeeze the spectators into the rest of a small cell, which can cost more than on a wide face at this coverage. Only a metal atom that is added, bare or in a complex, may bond to spectators, and not if one of its ligands is their like. Any other bond to one counts as another species, and so as another step. Whether such a layer would form, or last at a process's temperature, isn't tested here.", "the_layer_alone_in_rev-vdW-DF2": {"copies_by_their_bonds": {"O to 3 Ru": 10}}, "known_errors": ["Against 9 binding energies of H, O and small molecules on Ru, Rh and Ir, derived from measurements, the mean absolute error was 0.33 eV (29% of the mean size) in rev-vdW-DF2, 0.49 (43%) in r²SCAN+rVV10, 0.33 (29%) in optB88-vdW and 0.29 (25%) in RPBE. In rev-vdW-DF2, all of them were too strong. RPBE's error is mostly that of NH₃ and two alkanes, which it binds too weakly or not at all. In rev-vdW-DF2, 7 differences between them of over 0.2 eV (0.61 on average) were 25% off, and 100% had the right sign. So rev-vdW-DF2 missed our pass mark (0.2 eV and 25%, with differences under 50% off and 85% right in sign). Trends between faces are barely tested. No measured case had a halogen, a precursor or a large ligand, or was on Mo or a compound.", "In all 26 whole reactions that were checked against tabulated enthalpies (of metal halides, carbonyls and RuO₄), all four methods put the way from the gaseous precursor to the film too far uphill, by a mean 1.6 to 1.9 eV a molecule (47% to 57% of the mean size). Their spread doesn't show this error, and how it's shared among the steps is unknown.", "That check is of clean faces. Among spectators only two values were checked, water's binding among O on Ru and CO's barrier to burning among O on Rh (with 0.44 of a layer, against the measured 0.5), and the mean absolute error was 0.18 eV (20% of the mean size) in rev-vdW-DF2, 0.33 (37%) in r²SCAN+rVV10, 0.18 (21%) in optB88-vdW and 0.27 (30%) in RPBE. These are too few for a pass.", "A lower arrangement may exist. A fragment that is no step's reactant has seldom had such a start.", "Of 161 random states and tops on covered faces, a search twice as long from another seed found one lower by over 0.1 eV for 29 (18%), by 1.12 eV at most, and only a higher one for 25. It found one for 1 of the 2 that had none.", "In 14 random cases with no spin in the narrower cells, VASP's r²SCAN+rVV10 gave the saddles' heights over their two ends within 0.008 eV of this program's on average (1.0% of their mean size), and 0.04 eV at worst."], "search": "The learned potential PET-MAD relaxed 72 starts, and then 64 changes to the lowest. One more had DFT's state on the clean face, held while the spectators settled. Some were set aside, as it broke up (4 starts). Another learned potential relaxed the lowest again. DFT relaxed 4 of the proposed structures.", "reaction": "Ru(solid) + 3 HF(g) + PH3(g) → Ru(PF3)* + 3 H2(g)", "its_energy_eV": {"covered": {"rev-vdW-DF2": -0.88, "r²SCAN+rVV10": -1.21, "optB88-vdW": -1.15, "RPBE": 0.03, "range": "1.24 eV, 152% of their mean size (0.33 eV without RPBE)", "signs": "too near zero to tell"}, "clean": {"rev-vdW-DF2": -1.83, "r²SCAN+rVV10": -2.26, "optB88-vdW": -2.04, "RPBE": -0.86}}, "rise_from_the_clean_face_eV": {"rev-vdW-DF2": 0.95, "r²SCAN+rVV10": 1.06, "optB88-vdW": 0.89, "RPBE": 0.89, "range": "0.17 eV, 18% of their mean size (0.17 eV without RPBE)", "signs": "agree"}, "in_rev-vdW-DF2": {"bonded": "Ru to 3 Ru; Ru to a spectator's O (×2)", "bonded_on_the_clean_face": "Ru to 3 Ru; P to 1 Ru", "bonds_to_the_slab_Å": {"Ru1–Ru(s)": [2.4, 2.72, 2.76]}, "own_bonds_Å": {"Ru1–P3": 2.21, "F2–P3": 1.57, "P3–F4": 1.57, "P3–F5": 1.57}, "bader_charge_e": 0.71, "bader_charges_e": {"Ru1": 0.63, "F2": -0.79, "P3": 2.43, "F4": -0.78, "F5": -0.79}, "work_function_eV": {"the_layer_alone": 6.38, "with_it": 5.92}, "wavenumbers_cm-1": "27 40 45 89 139 174 192 244 251 346 348 484 824 847 854", "to_the_nearest_spectators_Å": ["Ru1–O(l) 1.98", "Ru1–O(l) 1.98", "F2–O(l) 3.04"], "structure_Å": "Ru1 0.00 0.00 1.92; F2 -2.87 -0.08 3.43; P3 -1.44 -0.72 3.43; F4 -1.12 -0.61 4.96; F5 -1.85 -2.24 3.37; Ru(s) -0.98 -0.61 -0.19; Ru(s) 1.83 -0.58 -0.01; Ru(s) 0.44 1.83 -0.09; O(l) 1.11 -1.60 1.60; O(l) -0.73 1.81 1.56; O(l) -4.83 0.20 1.13"}, "doubts": ["Some of these results are doubtful; see the notes after them."], "notes_on_the_results": {"doubts": ["In rev-vdW-DF2 1 of 4 starts of Ru(PF3)* didn't stay as they were. The lowest of those became Ru* + PF3*, 0.11 eV above the given state, which may be short-lived.", "Ru(PF3)* on the clean face has a ligand that touches its Ru only by another atom than the usual P, which is 3.43 Å away.", "Ru(PF3)* on the clean face is 0.45 eV higher in rev-vdW-DF2 in the lowest pose found with no bond past the usual limit."]}, "run_times": ["a search for a fragment's layers with the learned potential PET-MAD (82 atoms): 707 s on 16 vCPUs (AMD EPYC).", "anneals by molecular dynamics, and relaxations with a learned potential, and not DFT (74 atoms): 107 s on one shared H100.", "relaxations with a learned potential, and not DFT, 2 runs (74 to 79 atoms): 1 s each on one shared H100.", "rev-vdW-DF2 relaxation of a slab in our DFT code, 8 runs (74 to 79 atoms): 36 to 308 s each on 16 vCPUs (AMD EPYC, Intel Xeon).", "rev-vdW-DF2 single point on a slab in our DFT code, with a search for lower electronic states, 4 runs (74 to 79 atoms): 19 to 1,120 s each on 16 vCPUs (AMD EPYC, Intel Xeon).", "a search for a fragment's poses with the learned potential PET-MAD (69 atoms): 763 s on 16 vCPUs (AMD EPYC).", "a search for a fragment's poses among spectators with the learned potential PET-MAD (79 atoms): 392 s on 16 vCPUs (AMD EPYC).", "a search for spectators' places around a held fragment with the learned potential PET-MAD (79 atoms): 93 s on 16 vCPUs (AMD EPYC).", "r²SCAN+rVV10 single point on a slab in our DFT code, with a search for lower electronic states, 2 runs (74 to 79 atoms): 116 to 376 s each on 16 vCPUs (AMD EPYC, Intel Xeon).", "optB88-vdW single point on a slab in our DFT code, with a search for lower electronic states, 2 runs (74 to 79 atoms): 38 to 170 s each on 16 vCPUs (AMD EPYC, Intel Xeon).", "RPBE single point on a slab in our DFT code, with a search for lower electronic states, 2 runs (74 to 79 atoms): 33 to 53 s each on 16 vCPUs (AMD EPYC).", "rev-vdW-DF2 force constants of an adsorbate by finite differences in our DFT code (79 atoms): 453 s on 16 vCPUs (AMD EPYC)."]}